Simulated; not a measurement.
{"fragment": "Ru(Me-amd)2(CO)2", "formula": "RuC10H18N4O2", "covered_by": "H*, 20 in the cell, or 11.8 a nm²", "abbreviations": {"Me-amd": "N,N'-dimethylacetamidinate, C4H9N2"}, "face": "Ru(10-15)", "about": "Part of a network of reactions for the thermal atomic layer deposition of Ru on itself. The slab was cut from the crystal at rev-vdW-DF2's lattice (a = 2.711, c = 4.276 Å), and is 7.2 Å thick, with its lowest 50% of atoms held. It has narrow (0001) terraces, between steps of both close-packed sorts. In rev-vdW-DF2's tests of this slab with Cl, CO and an adatom, a finer k-mesh than the energies' moved an energy of adsorption by up to 0.01 eV (0.6%), a wider cell (where the site was the same) by 0.01 eV (0.6%), and more held layers by 0.13 eV (7.0%), where the percentages are of those energies' mean size.", "method": "Plane-wave PAW DFT in our DFT code. rev-vdW-DF2 made the structures and vibrations, from starts that learned potentials proposed, and r²SCAN+rVV10, optB88-vdW and RPBE are single points on those structures. optB88-vdW is close kin to rev-vdW-DF2, so their agreement shows little. RPBE has no dispersion, so it binds large fragments too weakly, to the slab and to each other. A star marks what is adsorbed. Energies are electronic, with no zero-point energy unless they say so. PET-MAD ran with D3 dispersion. The slab is Ru100, with its lowest 50 atoms held, in a cell of 1.69 nm² by 25 Å, with a dipole correction. Its k-mesh is 2×2 shifted for structures and 2×2 shifted for energies, which are extrapolated from a Gaussian smearing of 0.2 eV. Each energy had a search for lower electronic states. rev-vdW-DF2's also tested for a magnet, and the other methods have spin only where it found one. In a bond or a structure the slab's atoms are marked (s) and the layer's (l), and z is from the slab's highest atom under the layer alone. Atoms count as bonded within 1.22 times the sum of their covalent radii plus 0.1 Å, and hollows of different stacking aren't told apart. Wavenumbers are with the slab held still, so by the reduced mass the stretch of a bond to one of its atoms is too low, by up to about half where that atom is much the lighter. The layer is held still too, so the stretch of a heavy atom's bond to one of its light atoms can be several times too low. The layer's copies are spectators, and whatever the equation names is added to them. Every structure has that same count, which stay whole on the slab but are arranged anew, and its energy is taken against the layer alone, as its own search arranged it, which needn't be the lowest way. What is added can squeeze the spectators into the rest of a small cell, which can cost more than on a wide face at this coverage. Only a metal atom that is added, bare or in a complex, may bond to spectators, and not if one of its ligands is their like. Any other bond to one counts as another species, and so as another step. Whether such a layer would form, or last at a process's temperature, isn't tested here.", "the_layer_alone_in_rev-vdW-DF2": {"copies_by_their_bonds": {"H to 3 Ru": 10, "H to 2 Ru": 10}}, "known_errors": ["Against 9 binding energies of H, O and small molecules on Ru, Rh and Ir, derived from measurements, the mean absolute error was 0.33 eV (29% of the mean size) in rev-vdW-DF2, 0.49 (43%) in r²SCAN+rVV10, 0.33 (29%) in optB88-vdW and 0.29 (25%) in RPBE. In rev-vdW-DF2, all of them were too strong. RPBE's error is mostly that of NH₃ and two alkanes, which it binds too weakly or not at all. In rev-vdW-DF2, 7 differences between them of over 0.2 eV (0.61 on average) were 25% off, and 100% had the right sign. So rev-vdW-DF2 missed our pass mark (0.2 eV and 25%, with differences under 50% off and 85% right in sign). Trends between faces are barely tested. No measured case had a halogen, a precursor or a large ligand, or was on Mo or a compound.", "In all 26 whole reactions that were checked against tabulated enthalpies (of metal halides, carbonyls and RuO₄), all four methods put the way from the gaseous precursor to the film too far uphill, by a mean 1.6 to 1.9 eV a molecule (47% to 57% of the mean size). Their spread doesn't show this error, and how it's shared among the steps is unknown.", "That check is of clean faces. Among spectators only two values were checked, water's binding among O on Ru and CO's barrier to burning among O on Rh (with 0.44 of a layer, against the measured 0.5), and the mean absolute error was 0.18 eV (20% of the mean size) in rev-vdW-DF2, 0.33 (37%) in r²SCAN+rVV10, 0.18 (21%) in optB88-vdW and 0.27 (30%) in RPBE. These are too few for a pass.", "A lower arrangement may exist. A fragment that is no step's reactant has seldom had such a start.", "Of 161 random states and tops on covered faces, a search twice as long from another seed found one lower by over 0.1 eV for 29 (18%), by 1.12 eV at most, and only a higher one for 25. It found one for 1 of the 2 that had none.", "In 14 random cases with no spin in the narrower cells, VASP's r²SCAN+rVV10 gave the saddles' heights over their two ends within 0.008 eV of this program's on average (1.0% of their mean size), and 0.04 eV at worst."], "search": "The learned potential PET-MAD relaxed 56 starts, and then 32 changes to the lowest. The starts brought the free molecule down onto the layer or into a hole in it, or took its poses from the clean face, so a lower form may lie behind a barrier. One more had DFT's state on the clean face, held while the spectators settled. Another learned potential relaxed the lowest again. DFT relaxed 6 of the proposed structures. The given state is from one that was taken from the path of a step.", "reaction": "Ru(Me-amd)2(CO)2(g) → Ru(Me-amd)2(CO)2*", "its_energy_eV": {"covered": {"rev-vdW-DF2": -4.27, "r²SCAN+rVV10": -5.07, "optB88-vdW": -3.87, "RPBE": 0.05, "range": "5.12 eV, 154% of their mean size (1.20 eV without RPBE)", "signs": "differ, but only by RPBE's"}, "clean": {"rev-vdW-DF2": -5.67, "r²SCAN+rVV10": -6.44, "optB88-vdW": -5.54, "RPBE": -1.88}}, "rise_from_the_clean_face_eV": {"rev-vdW-DF2": 1.4, "r²SCAN+rVV10": 1.37, "optB88-vdW": 1.67, "RPBE": 1.94, "range": "0.57 eV, 36% of their mean size (0.30 eV without RPBE)", "signs": "agree"}, "entrance": "PET-MAD pressed the molecule through the layer onto the slab and lifted it off in several ways, and DFT relaxed only the highest point of the lowest one or two, with the height of its centre held and springs that keep its bonds from stretching far, which can raise it. A point whose layer then moved by over 0.8 Å is passed over, so the easiest way in may be lower. It lay 2.7 Å from the slab, and at -0.66 eV against the free molecule in rev-vdW-DF2. So no clear barrier over the gas was seen, but the potential may hide one further in.", "in_rev-vdW-DF2": {"bonded": "Ru to 2 Ru; N to 1 Ru (×3); C to 1 Ru (×2); N to 2 Ru; C to 2 Ru; O to 1 Ru", "bonded_on_the_clean_face": "Ru to 2 Ru; N to 1 Ru (×3); C to 1 Ru (×3); N to 2 Ru; O to 1 Ru", "bonds_to_the_slab_Å": {"Ru1–Ru(s)": [2.93, 2.95], "N6–Ru(s)": [2.1], "C7–Ru(s)": [2.13], "N12–Ru(s)": [2.04], "N21–Ru(s)": [2.19], "C22–Ru(s)": [2.21], "N27–Ru(s)": [2.07, 2.17], "C32–Ru(s)": [2.07, 2.16], "O33–Ru(s)": [2.15]}, "own_bonds_Å": {"Ru1–N6": 2.08, "C2–N6": 1.46, "N6–C7": 1.41, "C7–C8": 1.5, "Ru1–N12": 2.36, "C7–N12": 1.44, "N12–C13": 1.47, "Ru1–N21": 2.15, "C17–N21": 1.47, "N21–C22": 1.43, "C22–C23": 1.51, "C22–N27": 1.38, "N27–C28": 1.47, "Ru1–C32": 2.02, "C32–O33": 1.28, "Ru1–C34": 1.84, "C34–O35": 1.17}, "bader_charge_e": -1.09, "bader_charges_e": {"Ru1": 0.87, "C2": 0.32, "N6": -1.01, "C7": 0.57, "C8": 0.03, "N12": -0.98, "C13": 0.32, "C17": 0.28, "N21": -0.96, "C22": 0.66, "C23": 0.03, "N27": -1.04, "C28": 0.32, "C32": 0.36, "O33": -1.06, "C34": 0.9, "O35": -1.13}, "work_function_eV": {"the_layer_alone": 5.53, "with_it": 4.16}, "wavenumbers_cm-1": "62 72 90 100 109 119 128 131 152 160 164 173 180 204 214 227 232 234 241 248 266 283 287 320 327 337 344 356 359 371 377 408 442 448 454 465 488 499 507 526 539 550 583 622 625 739 745 886 923 1001 1005 1006 1012 1070 1074 1074 1082 1083 1091 1095 1096 1124 1129 1203 1208 1277 1291 1323 1354 1357 1373 1385 1388 1395 1405 1409 1412 1417 1420 1426 1432 1435 1438 1440 1452 1460 1922 2868 2868 2910 2919 2925 2927 2931 2941 2970 2975 2993 3001 3016 3020 3040 3043 3057 3071", "to_the_nearest_spectators_Å": ["H18–H(l) 2.12", "H9–H(l) 2.27", "N27–H(l) 2.54"], "structure_Å": "Ru1 0.00 0.00 1.47; C2 -0.35 2.93 2.47; H3 -0.45 2.63 3.53; H4 -1.35 2.91 2.01; H5 0.04 3.97 2.43; N6 0.52 2.00 1.76; C7 1.88 1.87 2.06; C8 2.57 2.76 3.06; H9 2.22 3.80 2.95; H10 3.65 2.75 2.90; H11 2.37 2.44 4.10; N12 2.26 0.48 1.97; C13 3.02 -0.05 3.10; H14 3.25 -1.11 2.93; H15 3.98 0.48 3.22; H16 2.45 0.04 4.04; C17 1.38 -2.61 1.77; H18 1.55 -3.67 1.50; H19 1.46 -2.50 2.87; H20 2.16 -2.02 1.29; N21 0.07 -2.14 1.30; C22 -0.97 -2.99 1.82; C23 -0.69 -3.83 3.04; H24 -1.53 -4.49 3.25; H25 -0.53 -3.17 3.92; H26 0.20 -4.46 2.92; N27 -2.27 -2.66 1.54; C28 -3.37 -3.01 2.45; H29 -4.31 -2.69 1.99; H30 -3.43 -4.10 2.63; H31 -3.23 -2.48 3.41; C32 -1.97 0.13 1.04; O33 -2.98 0.57 1.68; C34 -0.50 -0.19 3.23; O35 -0.89 -0.37 4.32; Ru(s) -0.24 -1.78 -0.84; Ru(s) -1.59 0.70 -0.91; Ru(s) 1.62 2.50 0.04; Ru(s) 2.85 0.12 0.05; Ru(s) -1.59 -3.92 -0.09; Ru(s) -2.76 -1.52 -0.11; Ru(s) -4.14 0.86 -0.11; H(l) 1.29 -5.45 0.39; H(l) 1.87 4.20 0.75; H(l) -3.54 -3.40 -0.54"}, "doubts": ["Some of these results are doubtful; see the notes after them."], "notes_on_the_results": {"doubts": ["In rev-vdW-DF2 2 of 6 starts of Ru(Me-amd)2(CO)2* didn't stay as they were. The lowest of those became Ru(Me-amd)(CO)2* + Me-amd*, 0.37 eV below the given state, which may be short-lived.", "In rev-vdW-DF2 1 of 4 starts of Ru(Me-amd)2(CO)2* on the clean face didn't stay as they were. The lowest of those became Ru(Me-amd)(CO)2* + Me-amd*, 0.19 eV below the given state, which may be short-lived."]}, "run_times": ["a search for a fragment's layers with the learned potential PET-MAD (140 atoms): 1,670 s on 16 vCPUs (AMD EPYC).", "anneals by molecular dynamics, and relaxations with a learned potential, and not DFT (120 atoms): 63 s on one shared H100.", "relaxations with a learned potential, and not DFT, 2 runs (120 to 155 atoms): 1 to 2 s each on one shared H100.", "rev-vdW-DF2 relaxation of a slab in our DFT code, 10 runs (120 to 155 atoms): 158 to 1,805 s each on 16 vCPUs (AMD EPYC, Intel Xeon).", "rev-vdW-DF2 single point on a slab in our DFT code, with a search for lower electronic states, 7 runs (120 to 155 atoms): 68 to 1,372 s each on 16 vCPUs (AMD EPYC, Intel Xeon).", "a search for a fragment's poses with the learned potential PET-MAD (135 atoms): 2,408 s on 16 vCPUs (AMD EPYC).", "a search for a fragment's poses among spectators with the learned potential PET-MAD (155 atoms): 2,841 s on 16 vCPUs (Intel Xeon).", "a search for spectators' places around a held fragment with the learned potential PET-MAD (155 atoms): 225 s on 16 vCPUs (Intel Xeon).", "r²SCAN+rVV10 single point on a slab in our DFT code, with a search for lower electronic states, 4 runs (120 to 155 atoms): 395 to 580 s each on 16 vCPUs (AMD EPYC, Intel Xeon).", "optB88-vdW single point on a slab in our DFT code, with a search for lower electronic states, 4 runs (120 to 155 atoms): 85 to 204 s each on 16 vCPUs (AMD EPYC, Intel Xeon).", "RPBE single point on a slab in our DFT code, with a search for lower electronic states, 4 runs (120 to 155 atoms): 63 to 87 s each on 16 vCPUs (AMD EPYC).", "rev-vdW-DF2 force constants of an adsorbate by finite differences in our DFT code, 6 runs (155 atoms): 1,305 to 2,607 s each on 16 vCPUs (AMD EPYC, Intel Xeon).", "rev-vdW-DF2 relaxation with a molecule's height held in our DFT code, with the learned potential PET-MAD choosing the steps, 2 runs (155 atoms): 658 to 1,020 s each on 16 vCPUs (AMD EPYC, Intel Xeon)."]}